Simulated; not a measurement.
{"formula": "Mn2Co6C", "space_group": "Fm-3m", "property": "electric field gradients and quadrupole couplings", "method": {"name": "r²SCAN", "program": "dft", "known_error": "In our tests on 74 crystals, none a known magnet or with a U, 83 quadrupole couplings lay typically 10% from the measured ones, but small ones can be far off, and in four salts with nearly degenerate d orbitals Fe's Mössbauer splittings were mostly 1.6 to 3 times too large."}, "notes": ["The gradients are for atoms at rest. Vzz is the tensor's principal value of largest size. A coupling is the size of eQVzz/h, for the isotope's tabulated quadrupole moment Q (Stone, IAEA, INDC(NDS)-0833, 2021).", "The gradients are those of the magnetic state, whose order, uneven filling of the orbitals or slight distortion can give a site a gradient or an asymmetry that the structure's symmetry forbids. Where it makes a site's atoms differ, the largest is given. An NQR line leaves out the hyperfine field of that order, which would split it.", "The remaining notes are on the crystal's structure and ground state.", "r²SCAN puts the magnetic metals Cr, Fe and Co too low in energy beside many of their compounds, so one that has been made can seem unstable, most of all where that element is among its competing phases.", "r²SCAN can give a metal moments that are too large, or that the real one lacks, and can choose the wrong order."], "values": {"sites": {"Mn": {"Vzz_1e21_V_per_m2": 0.0}, "Co": {"Vzz_1e21_V_per_m2": -0.61, "asymmetry": 0.0, "Vzz_axis": "along ⟨100⟩ (towards a neighbouring C)", "isotope": "59Co", "quadrupole_coupling_size_MHz": 6.21, "highest_NQR_line_MHz": 1.33}, "C": {"Vzz_1e21_V_per_m2": 0.0}}}, "structure": {"cell": {"a": 7.263}, "sites": [["Mn", "8c", 0.25, 0.25, 0.25], ["Co", "24e", 0.2576, 0, 0], ["C", "4a", 0, 0, 0]], "relaxed_in": "r²SCAN", "starting_structure": "a calculated one from the Alexandria database"}, "ground_state": {"method": "r²SCAN", "program": "dft", "energy_above_hull_meV_per_atom": 180, "magnetic_order": "ferromagnetic"}, "notes_on_the_results": {"notes": ["Among the atoms of Co, Vzz lies along 3 different directions.", "By Löwdin's projections, Co's d orbitals hold 7.84 electrons, and dxy + dx²−y² − (dxz + dyz)/2 − dz² is +0.15, with z along the axis of Vzz. These counts move charge from anions to cations, so they compare only between sites with like neighbours, and to about 0.03 electron. A positive imbalance makes Vzz more positive, but uneven p orbitals, which aren't counted, often outweigh it.", "The remaining notes are on the crystal's structure and ground state.", "The search of magnetic orders also led to another form, with space group I4/mmm and 10.82 Å³ per atom, which is 12 meV per atom lower, and which the energy above the hull doesn't count."]}, "run_times": {"this_property": ["r²SCAN single point with electric field gradients (9 atoms, 16×16×16 k-mesh, spin-polarised): 38 s on 16 vCPUs (AMD EPYC).", "r²SCAN single point with electric field gradients (9 atoms, 2,000 k-points, spin-polarised): 2.1 min on 4 vCPUs (Intel Xeon).", "r²SCAN single point (9 atoms, 1,024 k-points, spin-polarised): 35 s on 4 vCPUs (AMD EPYC).", "Together these used 21 vCPU-minutes."]}}